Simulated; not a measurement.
{"formula": "Zr2ON2", "space_group": "P1", "property": "band gap", "method": {"name": "HSE06, without phonons or spin–orbit coupling, but for the values that name the coupling", "program": "dft", "known_error": "In our tests on 150 semiconductors to which it gave 1 to 4 eV, HSE06 missed the measured gap by 0.3 eV on average, and was up to about 1 eV too narrow in ionic ones."}, "notes": ["Coordinates of k are in the reciprocal axes of the conventional cell."], "caution": "The crystal's structure or ground state is in some doubt; see the notes after the results.", "structure": {"cell": {"a": 8.776, "b": 8.782, "c": 8.79, "alpha": 109.61, "beta": 109.26, "gamma": 109.42}, "sites": [["Zr", "1a", 0, 0, 0], ["Zr", "1a", 0.0065, 0.5077, 0.5011], ["Zr", "1a", 0.042, 0.7749, 0.3109], ["Zr", "1a", 0.217, 0.7411, 0.031], ["Zr", "1a", 0.246, 0.5297, 0.2721], ["Zr", "1a", 0.259, 0.0361, 0.786], ["Zr", "1a", 0.299, 0.3187, 0.5344], ["Zr", "1a", 0.4642, 0.2857, 0.2518], ["Zr", "1a", 0.5001, 0.5631, 0.0586], ["Zr", "1a", 0.5091, 0.062, 0.5622], ["Zr", "1a", 0.5448, 0.7927, 0.8242], ["Zr", "1a", 0.7183, 0.2472, 0.0305], ["Zr", "1a", 0.7448, 0.0232, 0.275], ["Zr", "1a", 0.7568, 0.5435, 0.7828], ["Zr", "1a", 0.8021, 0.8298, 0.5493], ["Zr", "1a", 0.9718, 0.2835, 0.7458], ["O", "1a", 0.0304, 0.2589, 0.5195], ["O", "1a", 0.2402, 0.0722, 0.5475], ["O", "1a", 0.27, 0.0008, 0.0225], ["O", "1a", 0.2826, 0.5744, 0.5557], ["O", "1a", 0.5312, 0.5694, 0.3301], ["O", "1a", 0.7269, 0.2736, 0.3002], ["O", "1a", 0.7717, 0.3066, 0.832], ["O", "1a", 0.7864, 0.795, 0.2717], ["N", "1a", 0.0192, 0.7626, 0.5542], ["N", "1a", 0.0335, 0.0809, 0.7979], ["N", "1a", 0.2182, 0.266, 0.2534], ["N", "1a", 0.2247, 0.4882, 0.0132], ["N", "1a", 0.2978, 0.8054, 0.3199], ["N", "1a", 0.4811, 0.987, 0.7656], ["N", "1a", 0.4855, 0.8133, 0.0509], ["N", "1a", 0.4977, 0.3049, 0.0177], ["N", "1a", 0.5123, 0.5201, 0.8142], ["N", "1a", 0.5297, 0.2907, 0.5098], ["N", "1a", 0.7168, 0.0269, 0.5132], ["N", "1a", 0.7407, 0.7589, 0.7341], ["N", "1a", 0.8002, 0.0463, 0.0597], ["N", "1a", 0.9807, 0.7741, 0.0558], ["N", "1a", 0.9827, 0.497, 0.2348], ["N", "1a", 0.9942, 0.5405, 0.7479]], "relaxed_in": "r²SCAN", "starting_structure": "a calculated one from the Materials Project"}, "values": {"band_gap_eV": 2.78, "gap_type": "indirect", "valence_top_at": "zone-boundary point k = (0.5, −0.5, 0.5)", "conduction_bottom_at": "Γ", "least_direct_gap_eV": 2.87, "least_direct_gap_at": "Γ", "band_gap_with_spin_orbit_eV": 2.78}, "ground_state": {"method": "r²SCAN", "program": "dft", "energy_above_hull_meV_per_atom": 6, "band_gap_eV": 2.07, "magnetic_order": "none"}, "notes_on_the_results": {"notes": ["Spin–orbit coupling doesn't change the gap in r²SCAN on this structure, and so is taken not to change HSE06's.", "The remaining notes are on the crystal's structure and ground state.", "The crystal lies 6 meV per atom above another structure of this formula, one from the Materials Project in space group P1 too but with its atoms arranged differently."]}, "run_times": {"this_property": ["HSE06 single point with band energies (40 atoms, 3×3×3 k-mesh, bands at 9 k-points): 2.0 min on 32 vCPUs (Intel Xeon).", "r²SCAN+SOC single point with band energies (40 atoms, 3×3×3 k-mesh, with a search for the band edges over many further k-points): 5.9 min on 16 vCPUs (Intel Xeon).", "Together these used 2.7 vCPU-hours.", "Of these, the runs added for a study of the band edges with spin–orbit coupling (methods run: r²SCAN+SOC) used 95 vCPU-minutes.", "A calculation may also rest on runs that weren't added for it."]}}